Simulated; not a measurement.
{"formula": "VO2", "space_group": "P2_1/c", "property": "effective masses", "method": {"name": "r²SCAN+U without spin–orbit coupling or phonons, as the bare bands' conductivity masses, averaged over each edge's carriers at 300 K", "program": "The DFT code and BoltzTraP2 26.3.1"}, "notes": ["A carrier's mass is the harmonic mean over directions.", "The distance to the next band is the least at one k-point, among the states within 0.1 eV of the edge.", "A density-of-states mass is that of one band with both spins which would hold as many carriers.", "The moments are held in their order, which a real crystal may have lost at 300 K. Another order, even of nearly the same energy, can halve or double a heavy mass.", "These masses can depend strongly on the U, and with the same U two codes differed by a quarter in one of our tests. Real carriers in such a crystal may hop as small polarons, which are left out.", "Coordinates of k are in the reciprocal axes of the conventional cell.", "The remaining notes are on the crystal's structure and ground state.", "r²SCAN+U can choose the wrong magnetic order, or give one to a crystal that really has none.", "A U can give moments to a compound with one d electron that really has none, as it does the metal SrVO₃, and VO₂, whose ions really pair."], "caution": "Some of these results are doubtful; see the notes after them.", "structure": {"cell": {"a": 5.362, "b": 4.458, "c": 5.351, "beta": 111.95}, "sites": [["V", "4e", 0.2482, 0.01, 0.2363], ["O", "4e", 0.1021, 0.7019, 0.4053], ["O", "4e", 0.4018, 0.2006, 0.6085]], "relaxed_in": "r²SCAN+U (U = 1 eV on V)", "starting_structure": "a measured one from the Crystallography Open Database"}, "values": {"electron_mass_mₑ": 1.2, "electron_masses_by_direction_mₑ": {"along b": 0.78, "at 2° from a": 1.2, "at 2° from the normal to the ab plane": 2.2}, "electron_density_of_states_mass_mₑ": 1.8, "effective_density_of_conduction_states_at_300_K_per_cm3": 6.1e+19, "conduction_bottom_at": "zone-boundary point k = (0.5, 0.5, −0.5)", "distance_to_the_next_conduction_band_of_its_spin_eV": 0.0, "distance_to_the_conduction_bottom_of_the_other_spin_eV": 0.92, "hole_mass_mₑ": 3.1, "hole_masses_by_direction_mₑ": {"at 32° from the normal to the bc plane": 1.6, "at 32° from c": 4.8, "along b": 6.7}, "hole_density_of_states_mass_mₑ": 2.7, "effective_density_of_valence_states_at_300_K_per_cm3": 1.1e+20, "valence_top_at": "zone-boundary point k = (0.5, 0, 0)", "distance_to_the_next_valence_band_of_its_spin_eV": 0.0, "distance_to_the_valence_top_of_the_other_spin_eV": 0.85}, "ground_state": {"method": "r²SCAN+U", "program": "dft", "energy_above_hull_meV_per_atom": 0, "magnetic_order": "ferromagnetic", "kind_of_order_is_decided_in_this_method": false}, "notes_on_the_results": {"notes": ["Two bands of one spin meet at the conduction bottom.", "HSE06 puts the valence top near k = (0.5, 0.1, 0), so the holes' masses may differ from these.", "The gap of these bands, 0.51 eV, is well under HSE06's, 1.93, but HSE06 can overstate the gaps of such compounds, so either may be the nearer.", "The real crystal may be a metal, without these band edges.", "The remaining notes are on the crystal's structure and ground state.", "The magnetic order is undecided, since the lowest states are too close to rank with confidence.", "The gap depends on the order: in r²SCAN+U and on the same k-points, another state, with opposed spins and no net moment, has a gap that is 0.41 eV wider."], "on_the_method": {"known_error": "We have no test on magnets or on bands as narrow as its holes', whose masses depend strongly on the functional and the U, and whose real carriers often hop as small polarons."}}, "run_times": {"this_property": ["r²SCAN+U single point with band energies, 6 runs (12 atoms, 392 k-points, spin-polarised): from 13 s (bands at 1 k-point) to 41 s (bands at 320 k-points) on 16 vCPUs (AMD EPYC), summing to 2.6 min.", "BoltzTraP2, band interpolation and Boltzmann transport (12 atoms, 9 bands, 634 irreducible k-points): 17 s on 4 vCPUs (AMD EPYC).", "Together these used 43 vCPU-minutes."]}}